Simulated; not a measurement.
{"formula": "CsBaVF6", "space_group": "Imma", "property": "lattice thermal conductivity", "of": {"temperature_K": 300}, "method": {"name": "harmonic phonons by finite displacements in r²SCAN+U", "program": "Our DFT code for the forces and phonopy 4.13 for the interpolation, with our own scripts for the force constants and sums", "known_error": "In our tests of r²SCAN, 11 of 136 crystals with a measured structure had an imaginary mode, and in 7 crystals whose lowest mode was at 20i to 73i cm⁻¹, VASP's lay within 9 cm⁻¹ of it."}, "notes": ["The remaining notes are on the crystal's structure and ground state.", "In our tests on five chlorides and bromides, the gap in r²SCAN with a U was up to 1.5 eV too narrow. We have tested no fluoride, whose gap may be several eV too narrow.", "r²SCAN+U can choose the wrong magnetic order, or give one to a crystal that really has none."], "caution": "Some of these results are doubtful; see the notes after them.", "structure": {"cell": {"a": 7.702, "b": 8.46, "c": 10.516}, "sites": [["Cs", "4e", 0, 0.25, 0.5932], ["Ba", "4a", 0, 0, 0], ["V", "4c", 0.25, 0.25, 0.25], ["F", "4e", 0, 0.25, 0.1868], ["F", "4e", 0, 0.25, 0.8711], ["F", "16j", 0.211, 0.0902, 0.3753]], "relaxed_in": "r²SCAN+U (U = 1 eV on V)", "starting_structure": "a calculated one from the Alexandria database"}, "values": {"conductivity_W_per_m_K": null}, "ground_state": {"method": "r²SCAN+U", "program": "our DFT code", "energy_above_hull_meV_per_atom": 22, "magnetic_order": "antiferromagnetic"}, "notes_on_the_results": {"notes": ["No conductivity was calculated, since the Boltzmann equation needs every phonon to be real.", "There are imaginary modes at 3 of the 5 wavevectors that were calculated. The lowest calculated mode is 38i cm⁻¹ at Γ. It has 77% of its kinetic energy on F and 22% on Cs, and moves the atoms mostly along a. F moves furthest. So the crystal would distort at 0 K, unless zero-point motion prevents it. Heat can make such a structure stable, which harmonic phonons can't show."]}, "run_times": {"this_property": ["Our DFT code, r²SCAN+U single point, 78 runs (spin-polarised): from 27 s (18 atoms, 4×4×4 k-mesh) to 2.1 min (36 atoms, 32 k-points) on 16 vCPUs, summing to 97 min.", "Our DFT code, PBEsol+U single point, 4 runs (18 atoms, spin-polarised): from 16 s (16 k-points, light settings) to 23 s (3×3×3 k-mesh) on 4 vCPUs (Intel Xeon), summing to 74 s.", "Our DFT code, PBEsol+U single point (18 atoms, 5×5×5 k-mesh, spin-polarised): 26 s on 16 vCPUs (Intel Xeon).", "Our DFT code, PBEsol+U search for the lowest filling of the orbitals, 2 runs (18 atoms, 2×2×2 k-mesh, spin-polarised, light settings): 16 to 97 s each on 4 vCPUs (Intel Xeon).", "Our DFT code, PBEsol+U relaxation (18 atoms, 3×3×3 k-mesh, spin-polarised, 5 steps): 16 s on 16 vCPUs (Intel Xeon).", "Our DFT code, PBEsol+U single point with band energies, 2 runs (18 atoms, 5×5×5 k-mesh, spin-polarised): 19 s (bands at 70 k-points) and 25 s (bands at 42 k-points) on 16 vCPUs.", "Our DFT code, PBEsol+U DFPT permittivity and Born charges with their ground state (18 atoms, 48 k-points, further k-points of its own for the field's response, spin-polarised): 93 s on 16 vCPUs (Intel Xeon).", "phonopy, phonon spectrum and thermal properties from given force constants (18 atoms): 11 s on 4 vCPUs (Intel Xeon).", "phonopy, phonon density of states from given force constants (18 atoms): 4 s on 4 vCPUs (Intel Xeon).", "Together these used 27 vCPU-hours."]}}